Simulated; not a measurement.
{"formula": "C16H12FIO2S", "space_group": "P-1", "property": "relaxed structure and formation energy", "method": {"name": "r²SCAN+rVV10", "program": "dft", "known_error": "On molecular and organic crystals with hydrogen in our tests, none with a Hubbard U, it put 14 formation energies 0.1 eV per atom below their measured enthalpies, and made volumes 5% too small, on average. Its competing phases and elements may have used any of our builds. Put on one zero, their energies agreed within 0.13 meV per atom in nine of ten, but about one magnetic run in fifty ended in another state."}, "notes": ["The values with spin–orbit coupling rest on a further run, with no atom moved. All the others leave it out.", "The hull is built from a list of measured and predicted phases of these elements, in the same method. Most of those were relaxed by a learned potential and then loosely by DFT, which in a few left the potential's cell as it was.", "The formation energy leaves out zero-point energy, which matters with so much hydrogen.", "The cohesive energy is relative to free atoms, and not to free molecules.", "An organic compound can lie far above the hull and still keep, since its bonds change only over high barriers.", "The groups are judged by their atoms' distances, and leave out bonds to metals.", "A label such as C1 counts that element's sites, in the structure's order.", "The formation energy is relative to graphite, H₂ molecules, O₂ molecules, orthorhombic S₈, solid I₂ and F₂ molecules.", "Our list of phases has no other structure of this formula, so none was compared.", "In a crystal of molecules, the gap in r²SCAN+rVV10 was typically 35 to 45% narrower than by G₀W₀ in our tests."], "structure": {"cell": {"a": 8.855, "b": 9.167, "c": 10.116, "alpha": 70.74, "beta": 79.7, "gamma": 70.01}, "sites": [["C", "2i", 0.0319, 0.0504, 0.1813], ["C", "2i", 0.0882, 0.1836, 0.3506], ["C", "2i", 0.1017, 0.0588, 0.2994], ["C", "2i", 0.1105, 0.4813, 0.2034], ["C", "2i", 0.1483, 0.5742, 0.269], ["C", "2i", 0.1781, 0.4714, 0.0701], ["C", "2i", 0.1878, 0.1185, 0.4673], ["C", "2i", 0.2225, 0.1807, 0.5633], ["C", "2i", 0.258, 0.658, 0.2005], ["C", "2i", 0.2569, 0.954, 0.4763], ["C", "2i", 0.2854, 0.5574, 0.0001], ["C", "2i", 0.3222, 0.6489, 0.0674], ["C", "2i", 0.327, 0.0703, 0.6632], ["C", "2i", 0.3642, 0.8429, 0.5739], ["C", "2i", 0.3978, 0.9067, 0.669], ["C", "2i", 0.4402, 0.6698, 0.575], ["H", "2i", 0.0205, 0.0492, 0.7848], ["H", "2i", 0.0613, 0.836, 0.8597], ["H", "2i", 0.095, 0.5799, 0.373], ["H", "2i", 0.1248, 0.0297, 0.0963], ["H", "2i", 0.1473, 0.398, 0.0204], ["H", "2i", 0.1711, 0.3071, 0.5604], ["H", "2i", 0.2928, 0.7292, 0.2494], ["H", "2i", 0.3383, 0.5546, 0.8955], ["H", "2i", 0.3506, 0.6148, 0.5696], ["H", "2i", 0.4808, 0.827, 0.7482], ["H", "2i", 0.5052, 0.5996, 0.6689], ["H", "2i", 0.4728, 0.3395, 0.5158], ["O", "2i", 0.1118, 0.5584, 0.5874], ["O", "2i", 0.2046, 0.9184, 0.3742], ["S", "2i", 0.0395, 0.6182, 0.7123], ["I", "2i", 0.3814, 0.1503, 0.817], ["F", "2i", 0.4254, 0.7341, -0.0001]], "relaxed_in": "r²SCAN+rVV10", "before_relaxation": {"source": "a measured one from the Crystallography Open Database", "space_group": "P-1", "cell": {"a": 9.085, "b": 9.276, "c": 10.125, "alpha": 71.31, "beta": 80.84, "gamma": 70.48}, "sites": [["C", "2i", 0.0306, 0.052, 0.1823], ["C", "2i", 0.0892, 0.1822, 0.352], ["C", "2i", 0.1016, 0.0613, 0.3001], ["C", "2i", 0.1111, 0.4745, 0.2075], ["C", "2i", 0.1476, 0.5676, 0.2718], ["C", "2i", 0.1769, 0.4632, 0.0763], ["C", "2i", 0.1891, 0.1179, 0.4686], ["C", "2i", 0.2247, 0.1783, 0.5651], ["C", "2i", 0.2536, 0.6507, 0.2047], ["C", "2i", 0.2563, 0.957, 0.4756], ["C", "2i", 0.2807, 0.5468, 0.0079], ["C", "2i", 0.3148, 0.6395, 0.0736], ["C", "2i", 0.328, 0.0699, 0.6641], ["C", "2i", 0.362, 0.8475, 0.5724], ["C", "2i", 0.3967, 0.9099, 0.6678], ["C", "2i", 0.434, 0.676, 0.5733], ["H", "2i", 0.0143, 0.0368, 0.7855], ["H", "2i", 0.0519, 0.8479, 0.853], ["H", "2i", 0.1007, 0.575, 0.3612], ["H", "2i", 0.1112, 0.0344, 0.1074], ["H", "2i", 0.1505, 0.3982, 0.0337], ["H", "2i", 0.1807, 0.2873, 0.5631], ["H", "2i", 0.2828, 0.7132, 0.2481], ["H", "2i", 0.327, 0.5405, 0.9181], ["H", "2i", 0.3521, 0.6323, 0.5663], ["H", "2i", 0.4687, 0.8419, 0.7369], ["H", "2i", 0.4865, 0.6146, 0.6604], ["H", "2i", 0.4895, 0.3306, 0.5063], ["O", "2i", 0.1063, 0.563, 0.5892], ["O", "2i", 0.2038, 0.9217, 0.373], ["S", "2i", 0.0349, 0.623, 0.7117], ["I", "2i", 0.385, 0.1477, 0.8171], ["F", "2i", 0.4153, 0.7241, 0.0067]]}}, "values": {"formation_energy_eV_per_atom": -0.126, "energy_above_hull_meV_per_atom": 249, "cohesive_energy_eV_per_atom": 5.05, "band_gap_eV": 3.51, "gap_is_direct": true, "least_direct_gap_eV": 3.51, "density_g_per_cm3": 1.89, "volume_Å3_per_atom": 11.01, "magnetic_order": "none", "formation_energy_with_spin_orbit_eV_per_atom": -0.125, "band_gap_with_spin_orbit_eV": 3.5, "least_direct_gap_with_spin_orbit_eV": 3.5, "covalent_groups_of_non_metals_per_formula_unit": {"C16H12FIO2S": 1}, "dimensions_of_bonding": 0, "is_polar": false, "nearest_neighbours_Å": {"C–H": 1.08, "C–F": 1.35, "C–O": 1.36, "C–C": 1.37, "O–S": 1.49, "C–I": 2.11}, "neighbours": {"C1 and C16": "3 H at 1.09 to 1.10 Å and 1 C at 1.47 to 1.49 Å", "C2 and C4": "2 C at 1.37 to 1.44 Å (108 to 122° apart) and 1 S at 1.75 to 1.80 Å", "C3 and C10": "1 O at 1.36 to 1.37 Å and 2 C at 1.37 to 1.47 Å", "C5, C6, C8, C9, C11 and C15": "1 H at 1.08 to 1.09 Å and 2 C at 1.38 to 1.40 Å (C–C–C 116 to 121°)", "C7 and C14": "3 C at 1.39 to 1.49 Å", "C12": "1 F at 1.35 Å and 2 C at 1.38 and 1.39 Å", "C13": "2 C at 1.39 and 1.40 Å (123° apart) and 1 I at 2.11 Å", "H1, H2, H3, H4, H5, H6, H7, H8, H9, H10, H11 and H12": "1 C at 1.08 to 1.10 Å", "O1": "1 S at 1.49 Å", "O2": "2 C at 1.36 and 1.37 Å (107° apart)", "S": "1 O at 1.49 Å and 2 C at 1.75 and 1.80 Å", "I": "1 C at 2.11 Å", "F": "1 C at 1.35 Å"}, "lowest_mixture_of_other_formulas": [{"formula": "C", "share_of_atoms": 0.434}, {"formula": "CH4", "space_group": "I-43m", "share_of_atoms": 0.253, "formation_energy_eV_per_atom": -0.258, "structure_is_from": "the Materials Project"}, {"formula": "(H3O)F", "space_group": "Pnma", "share_of_atoms": 0.151, "formation_energy_eV_per_atom": -1.363, "structure_is_from": "the Materials Project"}, {"formula": "(H3O)I·2H2O", "space_group": "Cc", "share_of_atoms": 0.111, "formation_energy_eV_per_atom": -0.923, "structure_is_by_analogy": true}, {"formula": "S", "share_of_atoms": 0.03}, {"formula": "I2", "share_of_atoms": 0.02}], "energy_above_that_mixture_meV_per_atom": 249}, "measured": ["Measured at 173 K: a = 9.085 Å, b = 9.276 Å, c = 10.125 Å, α = 71.31°, β = 80.84° and γ = 70.48° (Choi et al., Acta Crystallographica E, 2011; COD 2229940). The relaxed volume is 4.5% smaller. In the measured cell, the relaxed fractional coordinates put every atom but H within 0.15 Å of its measured place, and every H within 0.25 Å. A measured place of H is often rough, above all where it was found with X-rays, which hardly see H and put it too near the atom that it is bonded to."], "notes_on_the_results": {"notes": ["DFT reaches this structure both by itself and after a learned potential has taken the relaxation's first steps. No distortion of lower symmetry was looked for, except any that an order of spins or orbitals brings, so the crystal may be unstable against one.", "The strongest bonds, judged by their lengths, form separate C₁₆H₁₂O₂SIF groups, and the shortest contact between those is H–O at 2.14 Å. Between atoms other than H it is C–F at 3.00 Å.", "No moments survive from a start with parallel spins.", "The band gap is direct, at the zone-boundary point k = (0, 0.5, 0). The valence bands are as high at Γ, to within 0.01 eV. Here k is in the reciprocal axes of the conventional cell."]}, "run_times": {"relaxation_and_ground_state": ["The learned potential PET-MAD, first guess at the structure, which DFT may not use (66 atoms): 58 s on 4 vCPUs (AMD EPYC).", "r²SCAN+rVV10 single point, 3 runs (66 atoms, 12 k-points): from 9 s to 46 s (both of those: spin-polarised) on 16 vCPUs, summing to 70 s.", "r²SCAN+rVV10 relaxation, 4 runs (66 atoms): from 21 s (18 k-points, 2 steps) to 84 s (12 k-points, 15 steps) on 16 vCPUs, summing to 3.0 min.", "r²SCAN+rVV10 single point with band energies, 2 runs (66 atoms, 18 k-points): 9 s (bands at 14 k-points) and 59 s (bands at 68 k-points) on 16 vCPUs.", "r²SCAN+rVV10+SOC single point with band energies (66 atoms, 12 k-points, bands at 11 k-points): 42 s on 16 vCPUs (Intel Xeon).", "Together these used 99 vCPU-minutes."]}}